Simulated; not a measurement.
{"material": "amorphous SiO₂/largely crystalline HfO₂ with an oxide layer of 50% Al and 50% Ti, at 3.6×10¹⁴ cations/cm²", "family": "thinner and thicker dipole layers between amorphous silica and largely crystalline hafnia", "design": {"dopant": "Al", "codopant": "Ti", "share": 50, "cations": 4}, "added_cations_1e14_per_cm2": {"Al": 1.81, "Ti": 1.81}, "method": "Learned potentials made this structure. NEP89 quenched the two films, and PET-MAD relaxed them, and then, with every mass set to 25 u, melted the middle of the stack at 5000 K, held it at 3200 K for 4.5 ps, cooled it to 1400 K in 9 ps and then to 100 K, and relaxed it. r²SCAN at 500 eV (PAW, Γ point, dipole correction) then relaxed it for up to 12 steps, towards 0.12 eV/Å. Atoms tagged 0 stayed where the potentials put them, and those tagged 2 moved as one body. The undoped stacks' and crystalline oxides' values were calculated beforehand in the DFT code, with the same PAW files. A threshold shift is the vacuum step of a blank, which is the same stack with a layer of HfO₂, less this stack's. The blank's layer has as many cations as this one. What HSE06 adds to the blank is taken from a blank with eight. No cell was tested for whether bonds still join the silica to the hafnia.", "check_against_measurements": "At this dose the method failed its check. With La, Al and Y, mean shifts from the blank were 0.165 V off, where predicting no shift gives 0.166, though the three came out in the measured order. From the stack with no layer, which wasn't the check's zero, they were 0.05 V off. The measured values were interpolated or scaled from other doses, and the other elements and quantities are unchecked at this one. Measured with Al alone, in other stacks: +40 mV for each 10¹⁴/cm² (Suarez-Segovia et al., IEEE Electron Device Letters), and +0.12 V for 0.56 nm of its oxide (Zheng et al., IEEE Transactions on Electron Devices, 2022). Measured with Ti alone, in other stacks: about +0.25 V for 1 nm of its oxide (Maeng et al., Applied Physics Letters 96, 082905, 2010).", "limits": "There is no silicon channel, gate metal or fixed charge, and the layer was put at the interface by hand. The potentials have no explicit long-range electrostatics. PET-MAD's energies favour large dipoles more than r²SCAN's do, so it probably exaggerates differences between layers. The slab's free faces can set its gap. The melt's height is fixed by an assumed volume for each oxide, which the added thickness mostly repeats.", "note": "This is one small glass. Its step scatters from glass to glass by 0.6 to 1.2 V, depending on the layer, so only the mean of many is a prediction. A state's shares are as the DFT code divides it among the atoms, and another division would give other shares.", "zero_of_the_shifts": "The blank only adds HfO₂ to HfO₂, which should shift nothing, yet its vacuum step lies 0.21 ± 0.05 V from that of the stack with no layer, for an unknown cause. So the zero of these shifts is unsure by about that much, and those from the blank were mostly more negative than the measured ones.", "threshold_shift_of_all_cells_V": {"mean": 0.027, "standard_error": 0.071, "cells": 127, "mean_from_the_stack_with_no_layer": 0.244}, "r2SCAN": {"vacuum_step_hafnia_less_silica_eV": -0.136, "slab_gap_eV": 2.843, "highest_filled_state_shares": {"O": 0.96, "Si": 0.0, "Hf": 0.04, "Al": 0.0, "Ti": 0.0}, "lowest_empty_state_shares": {"O": 0.23, "Si": 0.01, "Hf": 0.02, "Al": 0.0, "Ti": 0.73}, "threshold_shift_V": -1.277, "largest_force_left_eV_per_angstrom": 0.049, "dopants": {"Al": {"effective_coordination_number": 3.94, "oxygen_bond_angstrom": 1.777, "share_of_its_oxygens_on_Si": 0.12, "share_of_its_oxygens_on_Hf": 0.88}, "Ti": {"effective_coordination_number": 3.9, "oxygen_bond_angstrom": 1.848, "share_of_its_oxygens_on_Si": 0.43, "share_of_its_oxygens_on_Hf": 0.57}}, "Si_O_Si_bridges": 43, "oxygens_on_one_Si": 10, "O_O_bonds": 0}, "structure_from_the_learned_potentials": {"cell_angstrom": [10.5, 10.5, 28.0], "elements": "O O O O O Si Si Si Si O Si Si O O O O O O O O Si Si O O Si Si O O O O Si O O Si Si O O Si O O Si Si Si Si O Si O O O O O O Si Si O O O Si O O O O O Si O O O O O Si O O Hf O Hf Hf Hf Hf O O O O O O O O O O O Hf O O O O O O O O O O O O O O Hf Hf Hf O O O O O Hf Hf Hf O O O O O Hf Hf Hf Hf Hf Hf O Hf O Hf Hf O O O O O Hf Hf O O Hf O O O Al O Al O Ti O O O O Ti O", "tags": "01101001111001001110010101100011110000111111101110000111000000000011100122111121112121122122212112121221121221212121121212212222112211112122211211111111111", "positions_angstrom": [[1.5, 6.109, 8.802], [8.224, 1.159, 11.998], [0.051, 7.629, 13.071], [9.453, 1.032, 5.475], [10.31, 9.829, 12.112], [4.208, 8.184, 6.48], [9.647, 2.476, 6.27], [3.752, 9.032, 15.066], [0.623, 8.445, 11.737], [3.853, 9.44, 10.792], [7.323, 4.073, 9.751], [3.072, 6.487, 8.668], [7.533, 4.379, 8.171], [9.701, 4.814, 12.666], [8.498, 3.562, 5.856], [2.8, 2.696, 7.794], [2.296, 1.72, 10.118], [0.904, 4.004, 10.733], [5.0, 7.306, 12.014], [9.347, 2.106, 7.833], [7.524, 4.675, 6.584], [9.945, 4.652, 11.078], [7.769, 8.031, 7.913], [2.557, 3.025, 12.537], [6.704, 9.218, 7.943], [0.161, 6.92, 9.171], [6.381, 5.624, 13.216], [3.265, 4.152, 5.709], [8.193, 6.123, 6.2], [9.105, 8.671, 5.673], [1.586, 2.632, 11.286], [8.884, 10.423, 15.207], [9.426, 0.487, 9.909], [6.835, 1.828, 11.406], [9.963, 10.041, 5.986], [0.976, 9.902, 5.467], [5.645, 8.907, 6.758], [2.952, 1.328, 8.658], [6.466, 3.021, 12.414], [0.327, 1.782, 11.846], [5.58, 5.727, 11.806], [3.682, 7.911, 11.247], [9.686, 0.72, 11.475], [3.462, 4.243, 13.153], [9.791, 6.002, 10.17], [2.338, 2.895, 6.237], [5.792, 0.595, 11.268], [3.623, 6.767, 10.12], [6.484, 5.291, 10.502], [3.351, 7.867, 7.833], [0.69, 3.065, 6.105], [9.98, 10.101, 7.608], [4.397, 5.188, 6.348], [5.039, 10.295, 10.095], [5.971, 9.18, 9.385], [4.312, 4.729, 11.854], [5.934, 4.643, 6.144], [2.359, 10.478, 6.082], [3.961, 5.355, 7.916], [3.424, 9.337, 5.66], [2.252, 0.192, 7.714], [2.692, 1.472, 5.487], [4.458, 0.77, 8.922], [8.807, 7.499, 6.806], [10.143, 7.243, 7.67], [4.354, 6.725, 5.733], [0.364, 8.228, 10.144], [8.74, 3.773, 10.478], [6.712, 2.566, 9.937], [9.003, 0.622, 8.39], [7.481, 0.161, 7.96], [2.188, 7.957, 11.929], [4.019, 4.78, 22.105], [5.169, 3.029, 22.529], [2.684, 8.379, 18.291], [4.068, 5.867, 16.504], [3.21, 3.698, 18.542], [1.598, 7.015, 14.44], [10.419, 3.039, 22.533], [4.423, 9.634, 18.737], [8.492, 6.687, 14.757], [1.268, 3.052, 18.9], [2.727, 3.037, 22.48], [2.372, 8.856, 14.285], [5.489, 4.78, 20.716], [1.007, 1.035, 16.122], [2.362, 4.773, 17.178], [5.488, 8.282, 20.713], [10.415, 10.038, 22.528], [6.687, 10.375, 15.166], [7.974, 10.036, 22.479], [8.015, 8.286, 20.522], [5.49, 1.283, 20.71], [2.321, 7.097, 16.375], [2.724, 10.034, 22.476], [0.006, 7.831, 15.958], [6.768, 6.57, 18.872], [2.768, 1.289, 20.521], [0.406, 5.377, 15.217], [2.766, 8.287, 20.516], [1.35, 6.859, 18.8], [5.166, 10.032, 22.526], [5.164, 6.53, 22.528], [2.656, 5.533, 13.713], [6.549, 7.069, 14.637], [1.354, 10.038, 21.003], [7.604, 1.279, 18.37], [8.017, 4.784, 20.524], [10.415, 6.535, 22.529], [7.066, 9.961, 18.956], [7.972, 6.539, 22.479], [6.16, 5.935, 16.278], [6.608, 3.033, 21.004], [9.299, 8.483, 14.514], [1.358, 3.039, 21.005], [4.854, 10.034, 14.47], [9.132, 5.345, 17.525], [8.019, 1.288, 20.523], [9.381, 1.444, 17.512], [7.976, 3.036, 22.48], [7.196, 4.968, 17.812], [4.017, 8.282, 22.102], [9.267, 8.285, 22.107], [0.435, 6.094, 17.147], [6.604, 6.532, 21.004], [9.27, 4.785, 22.108], [2.723, 6.537, 22.472], [4.022, 1.282, 22.104], [4.306, 7.156, 18.013], [1.123, 1.26, 18.004], [6.605, 10.034, 21.003], [0.238, 8.287, 20.717], [6.624, 8.655, 16.421], [6.97, 3.111, 18.742], [1.457, 9.965, 18.791], [4.883, 4.438, 17.777], [9.271, 1.288, 22.108], [6.028, 8.361, 18.282], [0.24, 1.291, 20.717], [2.768, 4.782, 20.519], [1.352, 6.536, 21.0], [6.676, 1.77, 14.667], [4.458, 3.874, 14.419], [0.238, 4.786, 20.715], [9.85, 1.336, 15.703], [3.258, 1.779, 17.787], [4.334, 0.415, 17.514], [6.017, 0.816, 17.035], [6.318, 3.42, 14.183], [7.336, 8.822, 13.9], [7.66, 4.184, 15.166], [4.472, 7.503, 15.07], [3.411, 9.639, 16.561], [9.412, 4.506, 14.475], [9.809, 2.808, 14.766]]}, "structure_after_r2SCAN": {"cell_angstrom": [10.5, 10.5, 28.0], "elements": "O O O O O Si Si Si Si O Si Si O O O O O O O O Si Si O O Si Si O O O O Si O O Si Si O O Si O O Si Si Si Si O Si O O O O O O Si Si O O O Si O O O O O Si O O O O O Si O O Hf O Hf Hf Hf Hf O O O O O O O O O O O Hf O O O O O O O O O O O O O O Hf Hf Hf O O O O O Hf Hf Hf O O O O O Hf Hf Hf Hf Hf Hf O Hf O Hf Hf O O O O O Hf Hf O O Hf O O O Al O Al O Ti O O O O Ti O", "tags": "01101001111001001110010101100011110000111111101110000111000000000011100122111121112121122122212112121221121221212121121212212222112211112122211211111111111", "positions_angstrom": [[1.5, 6.109, 8.802], [8.216, 1.043, 11.999], [0.019, 7.544, 12.979], [9.453, 1.032, 5.475], [10.381, 9.802, 12.075], [4.208, 8.184, 6.48], [9.647, 2.476, 6.27], [3.767, 8.797, 14.887], [0.64, 8.403, 11.7], [3.893, 9.376, 10.817], [7.364, 4.0, 9.73], [3.072, 6.487, 8.668], [7.533, 4.379, 8.171], [9.625, 4.683, 12.678], [8.498, 3.562, 5.856], [2.8, 2.696, 7.794], [2.249, 1.673, 10.094], [0.934, 3.99, 10.785], [5.027, 7.164, 12.008], [9.347, 2.106, 7.833], [7.524, 4.675, 6.584], [9.95, 4.605, 11.1], [7.769, 8.031, 7.913], [2.586, 2.859, 12.508], [6.704, 9.218, 7.943], [0.151, 6.898, 9.174], [6.374, 5.407, 13.158], [3.265, 4.152, 5.709], [8.193, 6.123, 6.2], [9.105, 8.671, 5.673], [1.564, 2.572, 11.278], [8.874, 10.261, 15.084], [9.429, 0.468, 9.903], [6.866, 1.768, 11.388], [9.963, 10.041, 5.986], [0.976, 9.902, 5.467], [5.645, 8.907, 6.758], [2.952, 1.328, 8.658], [6.565, 3.001, 12.36], [0.283, 1.767, 11.836], [5.588, 5.574, 11.753], [3.72, 7.835, 11.251], [9.693, 0.66, 11.468], [3.429, 4.145, 13.032], [9.818, 5.976, 10.21], [2.338, 2.895, 6.237], [5.768, 0.585, 11.274], [3.679, 6.725, 10.1], [6.512, 5.212, 10.455], [3.351, 7.867, 7.833], [0.69, 3.065, 6.105], [9.98, 10.101, 7.608], [4.397, 5.188, 6.348], [5.03, 10.275, 10.097], [5.974, 9.176, 9.383], [4.326, 4.564, 11.742], [5.934, 4.643, 6.144], [2.359, 10.478, 6.082], [3.961, 5.355, 7.916], [3.424, 9.337, 5.66], [2.252, 0.192, 7.714], [2.692, 1.472, 5.487], [4.458, 0.77, 8.922], [8.807, 7.499, 6.806], [10.143, 7.243, 7.67], [4.354, 6.725, 5.733], [0.352, 8.222, 10.111], [8.8, 3.716, 10.414], [6.779, 2.48, 9.902], [9.003, 0.622, 8.39], [7.481, 0.161, 7.96], [2.192, 7.88, 11.854], [4.208, 4.31, 21.848], [5.358, 2.56, 22.273], [2.832, 7.962, 18.092], [4.118, 5.508, 16.186], [3.369, 3.328, 18.28], [1.572, 6.862, 14.328], [10.608, 2.569, 22.277], [4.599, 9.193, 18.537], [8.452, 6.449, 14.642], [1.457, 2.632, 18.643], [2.916, 2.567, 22.224], [2.331, 8.706, 14.2], [5.678, 4.311, 20.459], [1.112, 0.752, 15.86], [2.452, 4.413, 16.954], [5.677, 7.812, 20.456], [10.604, 9.568, 22.272], [6.703, 10.203, 14.932], [8.163, 9.567, 22.222], [8.205, 7.816, 20.265], [5.679, 0.814, 20.454], [2.365, 6.767, 16.203], [2.913, 9.564, 22.219], [0.038, 7.512, 15.842], [6.925, 6.087, 18.576], [2.957, 0.819, 20.264], [0.482, 5.114, 15.018], [2.955, 7.818, 20.26], [1.496, 6.416, 18.6], [5.355, 9.563, 22.269], [5.353, 6.061, 22.272], [2.584, 5.436, 13.453], [6.505, 6.977, 14.456], [1.543, 9.569, 20.746], [7.792, 0.837, 18.178], [8.206, 4.315, 20.267], [10.604, 6.065, 22.273], [7.214, 9.489, 18.676], [8.161, 6.069, 22.222], [6.167, 5.785, 16.063], [6.797, 2.563, 20.747], [9.285, 8.25, 14.491], [1.547, 2.569, 20.748], [4.895, 9.724, 14.234], [9.244, 4.867, 17.138], [8.208, 0.818, 20.266], [9.586, 1.079, 17.389], [8.165, 2.566, 22.224], [7.247, 4.496, 17.402], [4.206, 7.812, 21.845], [9.456, 7.816, 21.85], [0.555, 5.671, 16.994], [6.793, 6.063, 20.748], [9.459, 4.315, 21.851], [2.912, 6.068, 22.215], [4.211, 0.813, 21.848], [4.404, 6.724, 17.786], [1.326, 0.846, 17.757], [6.794, 9.564, 20.747], [0.428, 7.818, 20.46], [6.674, 8.408, 16.137], [7.111, 2.67, 18.47], [1.593, 9.538, 18.546], [5.01, 3.997, 17.356], [9.46, 0.818, 21.851], [6.157, 7.875, 18.012], [0.429, 0.822, 20.46], [2.957, 4.313, 20.262], [1.542, 6.067, 20.744], [6.356, 1.596, 14.455], [4.381, 3.881, 14.364], [0.427, 4.317, 20.458], [9.944, 1.109, 15.58], [3.439, 1.389, 17.575], [4.517, 0.019, 17.379], [6.164, 0.468, 16.83], [6.243, 3.305, 14.137], [7.413, 8.646, 13.682], [7.56, 3.873, 15.285], [4.414, 7.241, 14.839], [3.528, 9.327, 16.41], [9.378, 4.359, 14.513], [9.744, 2.63, 14.738]]}, "run_times": ["melt and quench of 2 cells with the learned potential PET-MAD, 64 runs (155 atoms): 1,878 to 4,129 s each on 4 vCPUs (AMD EPYC, Intel Xeon).", "r²SCAN relaxation, 128 runs (155 atoms): 105 to 705 s each on 16 vCPUs (AMD EPYC, Intel Xeon).", "HSE06 single point, 4 runs (155 atoms): 358 to 824 s each on 16 vCPUs (AMD EPYC, Intel Xeon)."]}